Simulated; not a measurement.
{"title": "On α-AlF₃(01-12) at its fivefold site, Hhfac hands one hfac to one Al atom, and leaves with one of the surface's halogen atoms", "sort": "barrier of a ligand exchange", "process": "A model of a step in thermal atomic layer etching. Materials and reagents are varied systematically, so this pair needn't be a known or workable etch.", "equation": "F* + Hhfac → hfac* + HF", "notation": "A star marks what is bound to the surface. Each gas is the one written molecule, though some would condense or form dimers, as those of Al and Ga do strongly. hfac is hexafluoroacetylacetonate.", "surface": "α-AlF₃(01-12) at its fivefold site. The reacting atom is one of the top Al atoms, chosen for its low coordination. It starts with 5 F as neighbours, of which no F is terminal. Only paths that hand the ligand to that atom were searched.", "series": [{"series": "On fluorides and fluorinated surfaces, Hhfac hands one hfac to a metal atom, and leaves with one of the surface's halogen atoms", "what_changes": "the surface", "here": "α-AlF₃(01-12) at its fivefold site"}, {"series": "On surfaces of AlF₃, Hhfac hands one hfac to a metal atom, and leaves with one of the surface's halogen atoms", "what_changes": "the face or the site", "here": "α-AlF₃(01-12) at its fivefold site"}, {"series": "On the fivefold site of the (01-12) face of a trifluoride of corner-sharing octahedra, Hhfac hands one hfac to a metal atom, and leaves with one of the surface's halogen atoms", "what_changes": "the compound", "here": "AlF₃"}, {"series": "On α-AlF₃(01-12) at its fivefold site, HL hands one L to one Al atom, and leaves with one of the surface's halogen atoms", "what_changes": "the ligand L", "here": "hfac"}], "method": {"slab": "The slab was cut from the crystal, at r²SCAN+rVV10's lattice, as a stoichiometric and nonpolar one whose ending the learned potential PET-MAD chose. Both its sides were relaxed in r²SCAN+rVV10 before its lowest atoms were held. For this record DFT relaxed all but the 56 held atoms of the slab's 192 (Al₄₈F₁₄₄), in a periodic cell of 13.87 by 13.87 Å at 88° (1.92 nm²) that is 27.5 Å high.", "dft": "Plane-wave PAW DFT, with a cutoff of 570 eV (around which the plane waves fade out), the Γ point alone, Gaussian smearing of 0.02 eV and a dipole correction. Each gas is one molecule in a box, at the same cutoff. Structures were converged on r²SCAN+rVV10's own forces, to 0.03 eV/Å unless a doubt says otherwise, by our optimiser, in which a learned potential only chooses the next point. Each energy is then a single point with a search for lower electronic states, magnetic ones included. The values in HSE06-D3(BJ), rev-vdW-DF2, RPBE and ωB97M-V are such single points on r²SCAN+rVV10's structures, and not those methods' own minima or saddles. RPBE has no dispersion term, so can put a state that dispersion binds, as it does a large adsorbed molecule, far too high.", "search": "Paths were searched with the potential PET-MAD (PET-MAD-S 1.6, learned from r²SCAN without spin), with D3(BJ) added. From 32 choices of reacting atoms it relaxed 240 poses with the bonds half made, tried to climb from 48 of them to saddles, and drove the bonds from 30 other starts, and found 20 paths, repeats included. The choices were of these sorts: H goes to a terminal F that isn't bonded to that Al atom; H goes to a bridging F of the same Al atom; H goes to a bridging F that isn't bonded to that Al atom. 2 of the lowest paths were then tried in the DFT run that was kept. A path, or another reaction altogether, may exist. Where a path's products lie above its saddle, it was ranked mostly by their energy in the potential.", "warnings": "The optimiser's points go through the program's interface for dynamics, which can warn of a trajectory's energy whenever the search jumps to an unrelated structure. A real change of electronic state at a given structure shows against its single point, and is then listed as a doubt."}, "known_errors": ["This sort missed our check against the temperatures at which chlorosilanes begin to exchange Cl for F on fluoride powders, which tests only an order. Over 14 cases, the path's highest point over the free reagent in r²SCAN+rVV10 put 16 of 22 like pairs (73%) in the measured order, where the mark was 75% and chance gives 50%. No other reagent or sort of surface was tested. Si(CH₃)₄, which doesn't react, lay above SiCl₄ on 5 of the 5 fluorides that have both values, where the mark was 5 of 6. No single step's measured barrier was found.", "A search with twice the effort and another seed led DFT to a highest saddle or a product over 0.1 eV lower in 8 of 28 repeated cases (by up to 1.19 eV), and to another sort of outcome in 3. On bare oxides alone, it found a lower one in 4 of 7. A finer k-mesh changed 14 cases' energies by 0.003 eV on average (0.4% of their mean size), and by at most 0.01.", "Molecules and crystals passed our check of the changes between like cases, against measured or tabulated enthalpies, which include the vibrations that these energies lack. r²SCAN+rVV10's mean errors, with their shares of the enthalpies' mean size, were 0.17 eV (5%) for 19 sublimations of halides, 0.10 eV (9%) for 13 gaseous dimers and adducts, 0.31 eV (33%) for 9 gas reactions that each exchange two to four F for Cl (half of it from InF₃ alone) and 0.33 eV (35%) for 4 reactions that form gaseous acetylacetonates. In the first two groups its values mostly lie above the enthalpies. On r²SCAN+rVV10's structures the four shares were 4, 8, 50 and 52% in HSE06-D3(BJ); 11, 10, 39 and 46% in rev-vdW-DF2; 43, 42, 41 and 53% in RPBE; 4, 5, 35 and 24% in ωB97M-V.", "Energies are electronic ones, extrapolated to no smearing, with no zero-point, thermal or entropy terms and no spin–orbit coupling. They hold for this slab and coverage, and the slab's size wasn't varied for this case.", "No deeper bound state was searched for in this case."], "reacting_bonds": {"where_the_product's_search_began": "H goes to a terminal F that isn't bonded to that Al atom", "bonds_to_form": ["O206–Al16", "H193–F178"], "bonds_to_break": ["H193–O206"], "bonds_free_to_break_or_stay": ["F178–Al18"]}, "outcome": "No path for this step was found, so the barrier is unknown. The search ended thus: “It reacted in another way first.” The product is the lowest that a separate search with the potential found, relaxed by DFT.", "values": [{"quantity": "barrier", "definition": "No path was found.", "eV": null}, {"quantity": "adsorption energy", "definition": "The energy of the adsorbed complex less that of the reactants apart. It's negative where the gas binds, before it reacts. Only places near the reacting sites were searched.", "eV": {"r²SCAN+rVV10": -1.89, "HSE06-D3(BJ)": -1.58, "rev-vdW-DF2": -1.52, "RPBE": -0.34, "ωB97M-V": -1.78}, "agreement": "The slab's 4 methods with dispersion agree on the sign, and span 0.37 eV, or 20% of r²SCAN+rVV10's value. RPBE, without dispersion, has the same sign as r²SCAN+rVV10."}, {"quantity": "reaction energy", "definition": "The energy of the products apart less that of the reactants apart. It's negative where the step releases energy.", "eV": {"r²SCAN+rVV10": -1.24, "HSE06-D3(BJ)": -0.94, "rev-vdW-DF2": -0.86, "RPBE": 0.38, "ωB97M-V": -1.2}, "agreement": "The slab's 4 methods with dispersion agree on the sign, and span 0.38 eV, or 31% of r²SCAN+rVV10's value. RPBE, without dispersion, has the opposite sign to r²SCAN+rVV10."}], "states": {"about": "All of these are r²SCAN+rVV10's, unless a key names another method. An atom's number is its place in the cell, and a bonded neighbour is any atom within about 1.3 times the sum of the covalent radii, which at a saddle can be a mere contact. Energies count from the surface before the step, with any arriving gas far away. Stiff vibrations are the harmonic ones above 1300 cm⁻¹, of the atoms around the reacting bonds alone. A slab's gap and edges are those of the whole thin slab at its k-points, surface states and underside included, so they aren't the material's own. Where a molecule has no bound empty level, its LUMO is a state of its box. The dipole is the whole cell's, and is positive where its positive end is on top.", "in_order": [{"state": "the surface before the step", "is": "a minimum", "lengths_Å": {"F178–Al18": 1.66}, "bonded_neighbours_Å": {"Al16": "F102 1.73, F103 1.75, F101 1.76, F100 1.76, F104 1.76", "Al18": "F178 1.66, F65 1.83, F117 1.84, F105 1.85, F104 1.86, F61 1.90", "F178": "Al18 1.66"}, "bader_charges_e": {"Al16": 2.66, "Al18": 2.66, "F178": -0.87}, "gap_eV": {"r²SCAN+rVV10": 6.76, "HSE06-D3(BJ)": 8.19}, "band_edges_from_the_vacuum_eV": {"r²SCAN+rVV10": {"highest_filled": -10.18, "lowest_empty": -3.42}, "HSE06-D3(BJ)": {"highest_filled": -11.36, "lowest_empty": -3.17}}, "dipole_e_Å": 0.0}, {"state": "the arriving gas", "is": "a molecule of C₅H₂O₂F₆", "lengths_Å": {"H193–O206": 1.01}, "stiff_vibrations_per_cm": [1419, 1541, 2887], "bonded_neighbours_Å": {"H193": "O206 1.01", "O206": "H193 1.01, C201 1.31"}, "bader_charges_e": {"H193": 0.65, "O206": -1.16}, "homo_lumo_gap_eV": {"r²SCAN+rVV10": 3.76, "HSE06-D3(BJ)": 4.67}}, {"state": "the adsorbed complex", "is": "a minimum off the path, the lowest that was found with the gas whole, which may lie at another site", "energy_eV": -1.89, "lengths_Å": {"H193–O206": 1.01, "O194–Al16": 1.87, "H193–F178": 1.53}, "stiff_vibrations_per_cm": [1448, 1510, 2980], "bonded_neighbours_Å": {"Al16": "F103 1.79, F101 1.79, F100 1.80, F104 1.82, F102 1.84, O194 1.87", "F178": "Al18 1.71", "H193": "O206 1.01", "O194": "C195 1.25, Al16 1.87", "O206": "H193 1.01, C201 1.29"}, "bader_charges_e": {"Al16": 2.66, "F178": -0.85, "H193": 0.68, "O194": -1.31, "O206": -1.19, "sum over the atoms from the gas": 0.0}, "gap_eV": {"r²SCAN+rVV10": 3.38, "HSE06-D3(BJ)": 4.26}, "dipole_e_Å": 0.78, "other_bonds_since_the_reactants": "Al16–O194 formed"}, {"state": "the surface after the step", "is": "a minimum", "lengths_Å": {"O206–Al16": 1.86}, "stiff_vibrations_per_cm": [1611], "bonded_neighbours_Å": {"Al16": "F100 1.78, F103 1.79, F101 1.79, F102 1.82, F104 1.83, O206 1.86", "Al18": "F104 1.79, F105 1.82, F65 1.82, F61 1.83, F117 1.84, O194 1.80", "O206": "C201 1.25, Al16 1.86"}, "bader_charges_e": {"Al16": 2.66, "Al18": 2.66, "O206": -1.3}, "gap_eV": {"r²SCAN+rVV10": 3.3, "HSE06-D3(BJ)": 4.17}, "band_edges_from_the_vacuum_eV": {"r²SCAN+rVV10": {"highest_filled": -8.37, "lowest_empty": -5.07}, "HSE06-D3(BJ)": {"highest_filled": -8.91, "lowest_empty": -4.73}}, "dipole_e_Å": 0.94, "other_bonds_since_the_reactants": "Al17–F199 and Al18–O194 formed"}, {"state": "the leaving gas", "is": "a molecule of HF", "lengths_Å": {"H193–F178": 0.92}, "stiff_vibrations_per_cm": [4093], "bonded_neighbours_Å": {"F178": "H193 0.92", "H193": "F178 0.92"}, "bader_charges_e": {"F178": -0.72, "H193": 0.72}, "homo_lumo_gap_eV": {"r²SCAN+rVV10": 9.74, "HSE06-D3(BJ)": 10.74}}]}, "structures": {"about": "Positions in Å of the reacting groups and the atoms that hold them, with the vacuum along +z. The minima and saddles are r²SCAN+rVV10's. The slab is periodic in its plane, so two bonded atoms may be printed a cell apart.", "the surface before the step": "Al16 10.92 3.88 14.53; Al17 7.31 0.41 14.53; Al18 10.82 0.39 14.92; F61 11.07 0.00 13.07; F65 12.62 0.09 15.10; F100 12.66 4.09 14.42; F101 10.80 5.52 15.13; F102 10.51 4.20 12.88; F103 9.29 3.55 15.10; F104 11.20 2.14 14.41; F105 9.06 0.63 14.42; F117 10.52 -1.41 15.13; F178 10.53 0.82 16.49", "the surface after the step": "Al16 10.99 3.83 14.71; Al17 7.34 0.38 14.62; Al18 10.85 0.39 14.77; F61 11.11 -0.07 13.02; F65 12.61 0.08 15.11; F100 12.72 4.12 14.38; F101 10.74 5.58 15.04; F102 10.60 4.14 12.96; F103 9.26 3.50 14.99; F104 11.24 2.07 14.31; F105 9.10 0.64 14.37; F117 10.51 -1.39 15.12; O194 10.54 0.85 16.48; C195 9.71 1.27 17.35; C196 8.64 0.24 17.73; F197 9.14 -0.94 17.98; F198 7.83 0.62 18.70; F199 7.79 0.05 16.60; C200 9.73 2.49 17.98; C201 10.59 3.53 17.56; C202 10.64 4.80 18.43; F203 11.76 5.47 18.23; F204 9.59 5.57 18.10; F205 10.53 4.50 19.74; O206 11.28 3.54 16.52; H207 9.05 2.68 18.80"}, "run_times": ["search for a molecule's low forms with the learned potential OrbMol-v2, 2 runs (2 to 15 atoms): 16 to 82 s each on 8 vCPUs (AMD EPYC).", "search for the step's paths with the learned potential PET-MAD and D3(BJ), 2 runs (207 atoms): 5,540 to 9,382 s each on 16 vCPUs (AMD EPYC).", "r²SCAN+rVV10 relaxation, with the learned potential PET-MAD choosing the steps, 12 runs (192 to 207 atoms): 77 to 227 s each on 16 vCPUs (AMD EPYC).", "r²SCAN+rVV10 single point, with a search for lower electronic states, 12 runs (192 to 207 atoms): 75 to 177 s each on 16 vCPUs (AMD EPYC).", "r²SCAN+rVV10 relaxation of a molecule in the DFT code, with the learned potential PET-MAD choosing the steps, 3 runs (2 to 15 atoms): 15 to 44 s each on 8 vCPUs (AMD EPYC).", "r²SCAN+rVV10 single point of a molecule in the DFT code, with a search for lower electronic states, 4 runs (2 to 15 atoms): 14 to 38 s each on 8 vCPUs (AMD EPYC).", "r²SCAN+rVV10 search for saddles and their ends in the DFT code, with the learned potential PET-MAD choosing the steps, 2 runs (207 atoms): 10,101 to 11,617 s each on 16 vCPUs (AMD EPYC, Intel Xeon).", "search for the lowest product with the learned potential PET-MAD and D3(BJ) (207 atoms): 1,303 s on 16 vCPUs (AMD EPYC).", "rev-vdW-DF2 single point of a molecule in the DFT code, with a search for lower electronic states, 3 runs (2 to 15 atoms): 14 to 22 s each on 8 vCPUs (AMD EPYC).", "RPBE single point of a molecule in the DFT code, with a search for lower electronic states, 3 runs (2 to 15 atoms): 8 to 12 s each on 8 vCPUs (AMD EPYC).", "HSE06-D3(BJ) single point of a molecule in the DFT code, with a search for lower electronic states, 2 runs (15 atoms): 17 to 19 s each on one H200.", "ωB97M-V single point of a molecule in the DFT code, with a search for lower electronic states, 2 runs (15 atoms): 18 to 22 s each on one H200.", "HSE06-D3(BJ) single point of a molecule in the DFT code, with a search for lower electronic states, 2 runs (2 atoms): 13 to 19 s each on 8 vCPUs (AMD EPYC).", "ωB97M-V single point of a molecule in the DFT code, with a search for lower electronic states, 2 runs (2 atoms): 36 to 66 s each on 8 vCPUs (AMD EPYC).", "rev-vdW-DF2 single point, with a search for lower electronic states, 6 runs (192 to 207 atoms): 48 to 125 s each on 16 vCPUs (AMD EPYC, Intel Xeon).", "RPBE single point, with a search for lower electronic states, 6 runs (192 to 207 atoms): 39 to 202 s each on 16 vCPUs (AMD EPYC, Intel Xeon).", "HSE06-D3(BJ) single point, with a search for lower electronic states, 3 runs (192 to 205 atoms): 21 to 25 s each on one H100.", "ωB97M-V single point, with a search for lower electronic states, 3 runs (192 to 205 atoms): 36 to 54 s each on one H200.", "r²SCAN+rVV10 force constants by finite differences in the DFT code, 4 runs (192 to 207 atoms): 898 to 2,242 s each on 16 vCPUs (AMD EPYC, Intel Xeon).", "r²SCAN+rVV10 force constants by finite differences in the DFT code, 2 runs (2 to 15 atoms): 41 to 98 s each on 8 vCPUs (AMD EPYC).", "HSE06-D3(BJ) single point, with a search for lower electronic states, 2 runs (207 atoms): 738 to 1,097 s each on 16 vCPUs (AMD EPYC, Intel Xeon).", "a run of the DFT code that needed more memory, 2 runs (207 atoms): 1,739 to 2,066 s each on 16 vCPUs (Intel Xeon).", "ωB97M-V single point, with a search for lower electronic states, 2 runs (207 atoms): 1,070 to 3,240 s each on 32 vCPUs (Intel Xeon).", "HSE06-D3(BJ) single point, with a search for lower electronic states (192 atoms): 16 s on one H200.", "search for low forms with the learned potential PET-MAD and D3(BJ) (205 atoms): 2,826 s on 16 vCPUs (AMD EPYC).", "ωB97M-V single point, with a search for lower electronic states (205 atoms): 69 s on one H100.", "r²SCAN+rVV10 relaxation of a molecule in the DFT code, with the learned potential OrbMol-v2 choosing the steps, 2 runs (2 to 15 atoms): 12 to 27 s each on 16 vCPUs (AMD EPYC).", "r²SCAN+rVV10 single point of a molecule in the DFT code, with a search for lower electronic states (15 atoms): 29 s on 16 vCPUs (AMD EPYC).", "rev-vdW-DF2 single point of a molecule in the DFT code, with a search for lower electronic states (15 atoms): 20 s on 16 vCPUs (AMD EPYC).", "RPBE single point of a molecule in the DFT code, with a search for lower electronic states (15 atoms): 13 s on 16 vCPUs (AMD EPYC)."]}